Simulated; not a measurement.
{"formula": "C16H13BN2", "space_group": "P2_1", "property": "relaxed structure and formation energy", "method": {"name": "r²SCAN+rVV10", "program": "dft", "known_error": "On molecular and organic crystals with hydrogen in our tests, none with a Hubbard U, it put 14 formation energies 0.1 eV per atom below their measured enthalpies, and made volumes 5% too small, on average. Its competing phases and elements may have used any of our builds. Put on one zero, their energies agreed within 0.13 meV per atom in nine of ten, but about one magnetic run in fifty ended in another state."}, "notes": ["The hull is built from a list of measured and predicted phases of these elements, in the same method. Most of those were relaxed by a learned potential and then loosely by DFT, which in a few left the potential's cell as it was.", "The formation energy leaves out zero-point energy, which matters with so much hydrogen, and in our tests those of compounds rich in N–H bonds lay 0.06 to 0.19 eV per atom below their measured enthalpies.", "The cohesive energy is relative to free atoms, and not to free molecules.", "An organic compound can lie far above the hull and still keep, since its bonds change only over high barriers.", "The groups are judged by their atoms' distances, and leave out bonds to metals.", "A label such as C1 counts that element's sites, in the structure's order.", "The formation energy is relative to graphite, H₂ molecules, α-rhombohedral B and N₂ molecules.", "Our list of phases has no other structure of this formula, so none was compared.", "In a crystal of molecules, the gap in r²SCAN+rVV10 was typically 35 to 45% narrower than by G₀W₀ in our tests."], "values": {"formation_energy_eV_per_atom": -0.08, "energy_above_hull_meV_per_atom": 155, "cohesive_energy_eV_per_atom": 5.38, "band_gap_eV": 2.25, "gap_is_direct": false, "least_direct_gap_eV": 2.27, "density_g_per_cm3": 1.39, "volume_Å3_per_atom": 9.13, "magnetic_order": "none", "covalent_groups_of_non_metals_per_formula_unit": {"C16H13BN2": 1}, "dimensions_of_bonding": 0, "is_polar": true, "nearest_neighbours_Å": {"H–N": 1.01, "C–H": 1.08, "C–C": 1.37, "B–N": 1.42}, "neighbours": {"C1, C2, C3, C4, C5, C7, C8, C9, C11, C12 and C16": "1 H at 1.08 to 1.09 Å and 2 C at 1.37 to 1.42 Å (C–C–C 120 to 122°)", "C6": "2 C at 1.40 Å (117° apart) and 1 B at 1.56 Å", "C10 and C13": "3 C at 1.41 to 1.43 Å", "C14 and C15": "2 C at 1.38 to 1.42 Å and 1 N at 1.39 Å", "H1, H2, H3, H4, H5, H6, H7, H8, H10, H11 and H12": "1 C at 1.08 to 1.09 Å", "H9 and H13": "1 N at 1.01 Å", "B": "2 N at 1.42 Å and 1 C at 1.56 Å", "N1 and N2": "1 H at 1.01 Å, 1 C at 1.39 Å and 1 B at 1.42 Å (C–N–B 123 to 124°)"}, "lowest_mixture_of_other_formulas": [{"formula": "C", "share_of_atoms": 0.422}, {"formula": "CH4", "space_group": "I-43m", "share_of_atoms": 0.391, "formation_energy_eV_per_atom": -0.258, "structure_is_from": "the Materials Project"}, {"formula": "NH3", "space_group": "P2_13", "share_of_atoms": 0.125, "formation_energy_eV_per_atom": -0.365, "structure_is_from": "the Materials Project"}, {"formula": "BN", "space_group": "P6_3/mmc", "share_of_atoms": 0.062, "formation_energy_eV_per_atom": -1.409, "structure_is_from": "the Materials Project"}], "energy_above_that_mixture_meV_per_atom": 155}, "structure": {"cell": {"a": 10.722, "b": 5.34, "c": 11.352, "beta": 115.92}, "sites": [["C", "2a", 0.0048, -0.0104, 0.2626], ["C", "2a", 0.0544, 0.3996, 0.4267], ["C", "2a", 0.0734, 0.8739, 0.6814], ["C", "2a", 0.0984, 0.6684, 0.7642], ["C", "2a", 0.1324, 0.0174, 0.3704], ["C", "2a", 0.1605, 0.2233, 0.4548], ["C", "2a", 0.1822, 0.7147, 0.1019], ["C", "2a", 0.2055, 0.525, 0.191], ["C", "2a", 0.274, 0.0697, 0.0222], ["C", "2a", 0.2917, 0.8752, 0.1127], ["C", "2a", 0.3373, 0.4858, 0.2941], ["C", "2a", 0.3835, 0.2204, 0.0362], ["C", "2a", 0.4258, 0.8387, 0.2184], ["C", "2a", 0.4468, 0.6394, 0.3082], ["C", "2a", 0.4632, 0.5, 0.7684], ["C", "2a", 0.485, 0.6885, 0.8591], ["H", "2a", 0.0127, 0.3302, 0.8014], ["H", "2a", 0.0707, 0.5629, 0.4886], ["H", "2a", 0.0801, 0.743, 0.0218], ["H", "2a", 0.1219, 0.4004, 0.1822], ["H", "2a", 0.1524, 1.0165, 0.702], ["H", "2a", 0.1964, 0.6499, 0.8506], ["H", "2a", 0.172, 0.0987, 0.9425], ["H", "2a", 0.2106, 0.8748, 0.3866], ["H", "2a", 0.2591, 0.5788, 0.6585], ["H", "2a", 0.3553, 0.3303, 0.3608], ["H", "2a", 0.3695, 0.3697, 0.9669], ["H", "2a", 0.4011, 0.814, 0.8485], ["H", "2a", 0.411, 0.9544, 0.5337], ["B", "2a", 0.3062, 0.2615, 0.5717], ["N", "2a", 0.3348, 0.4612, 0.6629], ["N", "2a", 0.4207, 0.1028, 0.5923]], "relaxed_in": "r²SCAN+rVV10", "before_relaxation": {"source": "a measured one from the Crystallography Open Database", "space_group": "P2_1", "cell": {"a": 11.012, "b": 5.43, "c": 11.745, "beta": 117.57}, "sites": [["C", "2a", 0.0081, 0, 0.2651], ["C", "2a", 0.0562, 0.3938, 0.4271], ["C", "2a", 0.0706, 0.8657, 0.6792], ["C", "2a", 0.0947, 0.6686, 0.7606], ["C", "2a", 0.1349, 0.0291, 0.3708], ["C", "2a", 0.1624, 0.2273, 0.4545], ["C", "2a", 0.187, 0.7277, 0.1032], ["C", "2a", 0.2089, 0.5458, 0.1896], ["C", "2a", 0.2787, 0.073, 0.0266], ["C", "2a", 0.2952, 0.8826, 0.1145], ["C", "2a", 0.3388, 0.5047, 0.2929], ["C", "2a", 0.3862, 0.2161, 0.042], ["C", "2a", 0.4275, 0.8451, 0.2195], ["C", "2a", 0.4472, 0.6518, 0.308], ["C", "2a", 0.4622, 0.4994, 0.7663], ["C", "2a", 0.4832, 0.6833, 0.8543], ["H", "2a", 0.0087, 0.3649, 0.7902], ["H", "2a", 0.0707, 0.5334, 0.4834], ["H", "2a", 0.0982, 0.7533, 0.0315], ["H", "2a", 0.1355, 0.4394, 0.18], ["H", "2a", 0.1423, 0.987, 0.6956], ["H", "2a", 0.1813, 0.6489, 0.8339], ["H", "2a", 0.192, 0.0965, 0.9565], ["H", "2a", 0.2046, 0.9066, 0.3867], ["H", "2a", 0.266, 0.5549, 0.6529], ["H", "2a", 0.3547, 0.3726, 0.3529], ["H", "2a", 0.3736, 0.3424, 0.9805], ["H", "2a", 0.4082, 0.789, 0.8449], ["H", "2a", 0.4083, 0.9907, 0.5405], ["B", "2a", 0.3074, 0.2662, 0.5708], ["N", "2a", 0.3346, 0.4585, 0.6609], ["N", "2a", 0.4206, 0.1168, 0.5912]]}}, "measured": ["Measured at 298 K: a = 11.012 Å, b = 5.430 Å, c = 11.745 Å and β = 117.57° (Slabber et al., Acta Crystallographica E, 2011; COD 2231080). The relaxed volume is 6.1% smaller. In the measured cell, the relaxed fractional coordinates put every atom but H within 0.10 Å of its measured place, and every H within 0.25 Å. A measured place of H is often rough, above all where it was found with X-rays, which hardly see H and put it too near the atom that it is bonded to."], "notes_on_the_results": {"notes": ["DFT reaches this structure both by itself and after a learned potential has taken the relaxation's first steps. No distortion of lower symmetry was looked for, except any that an order of spins or orbitals brings, so the crystal may be unstable against one.", "Its volume ends 6% smaller than in the measured structure from which it began. The calculation leaves out thermal and zero-point expansion.", "The strongest bonds, judged by their lengths, form separate C₁₆H₁₃BN₂ groups, and the shortest contact between those is H–H at 2.15 Å. Between atoms other than H it is C–C at 3.34 Å.", "No moments survive from a start with parallel spins.", "The band gap is indirect, from the zone-boundary point k = (0, 0.5, 0.5) to a point near k = (0.47, 0.41, −0.45). The least direct gap lies at a point near k = (0.46, 0.46, −0.44). Here k is in the reciprocal axes of the conventional cell."]}, "run_times": {"relaxation_and_ground_state": ["The learned potential PET-MAD, first guess at the structure, which DFT may not use (64 atoms): 52 s on 4 vCPUs (AMD EPYC).", "r²SCAN+rVV10 single point, 2 runs (64 atoms, 16 k-points, spin-polarised): 16 to 19 s each on 16 vCPUs (AMD EPYC).", "r²SCAN+rVV10 relaxation, 5 runs (64 atoms): from 11 s (12 k-points, 3 steps) to 40 s (16 k-points, 11 steps) on 16 vCPUs (AMD EPYC), summing to 1.8 min.", "r²SCAN+rVV10 single point with band energies, 3 runs (64 atoms, 24 k-points): from 30 s (bands at 56 k-points) to 42 s (bands at 61 k-points) on 16 vCPUs (AMD EPYC), summing to 1.7 min.", "Together these used 70 vCPU-minutes."]}}